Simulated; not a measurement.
{"fragment": "Mo(CH3NCH2)(N(CH3)2)3", "formula": "MoC8H23N4", "face": "tetragonal MoSi₂(112)", "about": "Part of a network of reactions for the thermal atomic layer deposition of MoSi2 on itself. The slab was cut from the crystal at rev-vdW-DF2's lattice (a = 3.215, c = 7.867 Å), and is 8.3 Å thick, with its lowest 57% of atoms held and Si outermost. In rev-vdW-DF2 it had the lowest surface energy of 19 endings of 9 low-index faces that aren't polar, each in its smallest cell, at chemical potentials midway between those of the film's equilibria with its two neighbouring solids. In rev-vdW-DF2's tests of this slab with Cl, CO and an adatom, a finer k-mesh than the energies' moved an energy of adsorption by up to 0.02 eV (1.8%), a wider cell (where the site was the same) by 0.03 eV (2.3%), and more held layers by 0.09 eV (7.4%), where the percentages are of those energies' mean size. Its outer atoms shift off their symmetric places, in patterns that lie within 0.02 eV a cell of one another. The film is taken to be this form of the crystal, though it may grow in another, or be amorphous.", "method": "Plane-wave PAW DFT. rev-vdW-DF2 made the structures and vibrations, from starts that learned potentials proposed, and r²SCAN+rVV10, optB88-vdW and RPBE are single points on those structures. optB88-vdW is close kin to rev-vdW-DF2, so their agreement shows little, and RPBE has no dispersion, so it binds large fragments too weakly. A star marks what is adsorbed. Each fragment is alone in its cell on a clean face, where a film that grows is crowded and rough. Energies are electronic, with no zero-point energy unless they say so. The slab is Mo32Si80, with its lowest 64 atoms held, in a cell of 1.65 nm² by 27.5 Å, with a dipole correction. Its k-mesh is 2×2 shifted for structures and 2×2 shifted for energies, which are extrapolated from a Gaussian smearing of 0.2 eV. Each energy had a search for lower electronic states. rev-vdW-DF2's also tested for a magnet, and the other methods have spin only where it found one. Free molecules and solids were relaxed in rev-vdW-DF2 too, in cells and meshes of their own, and each method has one cutoff for them and the slab. Atoms count as bonded within 1.22 times the sum of their covalent radii plus 0.1 Å, and hollows of different stacking aren't told apart. Wavenumbers are with the slab held still, so by the reduced mass the stretch of a bond to one of its atoms is too low, by up to about half where that atom is much the lighter.", "search": "The learned potential PET-MAD relaxed 112 starts, which were made by docking it at random sites. It then tried 96 changes to the lowest. Another learned potential relaxed 144 more starts. DFT relaxed 4 of the proposed structures.", "known_errors": ["Against 9 binding energies of H, O and small molecules on Ru, Rh and Ir, derived from measurements, the mean absolute error was 0.33 eV (29% of the mean size) in rev-vdW-DF2, 0.49 (43%) in r²SCAN+rVV10, 0.33 (29%) in optB88-vdW and 0.29 (25%) in RPBE. In rev-vdW-DF2, all of them were too strong. RPBE's error is mostly that of NH₃ and two alkanes, which it binds too weakly or not at all. In rev-vdW-DF2, 7 differences between them of over 0.2 eV (0.61 on average) were 25% off, and 100% had the right sign. So rev-vdW-DF2 missed our pass mark (0.2 eV and 25%, with differences under 50% off and 85% right in sign). Trends between faces are barely tested. No measured case had a halogen, a precursor or a large ligand, or was on Mo or a compound.", "In all 26 whole reactions that were checked against tabulated enthalpies (of metal halides, carbonyls and RuO₄), all four methods put the way from the gaseous precursor to the film too far uphill, by a mean 1.6 to 1.9 eV a molecule (47% to 57% of the mean size). Their spread doesn't show this error, and how it's shared among the steps is unknown.", "A random 75 early fragments were searched again, about three times as hard and from another seed. In rev-vdW-DF2 that found a state over 0.1 eV lower (3% of a mean formation energy) in 6 of them, by at most 0.8 eV. The larger ones among them had had about 50 to 65 starts on PET-MAD, where later ones have 112."], "first_starts_that_became_something_else_on_PET-MAD": {"Mo(CH3NCH2)(N(CH3)2)2* + N(CH3)2*": 16, "Mo(N(CH3)2)2* + N(CH3)2* + CH3NCH2*": 3, "Mo(N(CH3)2)3* + CH3NCH2*": 3, "Mo(CH3NCH2)(N(CH3)2)* + 2 N(CH3)2*": 1}, "formation_energy_eV": {"reaction": "Mo(solid) + 8 CH4(g) + 4 NH3(g) → Mo(CH3NCH2)(N(CH3)2)3* + 10.5 H2(g)", "rev-vdW-DF2": 6.28, "r²SCAN+rVV10": 7.09, "optB88-vdW": 5.8, "RPBE": 10.81, "range": "5.01 eV, 67% of their mean size (1.29 eV without RPBE)", "signs": "agree"}, "in_rev-vdW-DF2": {"bonded": "Mo to 2 Si; C to 1 Si; N to 1 Si (×2)", "bonds_to_the_slab_Å": {"Mo1–Si(s)": [2.55, 2.59], "C2–Si(s)": [1.95], "N23–Si(s)": [1.86], "N32–Si(s)": [1.84]}, "own_bonds_Å": {"Mo1–N5": 1.96, "C2–N5": 1.44, "N5–C6": 1.46, "Mo1–N14": 1.95, "C10–N14": 1.46, "N14–C15": 1.45, "Mo1–N23": 2.3, "C19–N23": 1.47, "N23–C24": 1.48, "Mo1–N32": 2.44, "C28–N32": 1.48, "N32–C33": 1.48}, "bader_charge_e": -1.36, "bader_charges_e": {"Mo1": 1.32, "C2": -0.26, "N5": -1.05, "C6": 0.33, "C10": 0.33, "N14": -1.03, "C15": 0.31, "C19": 0.31, "N23": -1.34, "C24": 0.31, "C28": 0.29, "N32": -1.34, "C33": 0.3}, "work_function_eV": {"clean": 4.59, "with_it": 3.29}, "largest_move_of_a_slab_atom_Å": 0.66, "poses_and_their_eV_above_it_on_the_structures_mesh": [["Mo to 2 Si; C to 1 Si; N to 1 Si (×2)", 0.0], ["Mo to 1 Mo and 4 Si; C to 1 Si; N to 1 Si (×2)", 0.33], ["Mo to 1 Mo and 3 Si; N to 1 Si (×3)", 0.45]], "structure_Å": "Mo1 0.00 0.00 1.82; C2 -2.37 -1.92 2.00; H3 -3.36 -1.56 2.38; H4 -2.32 -3.00 2.30; N5 -1.28 -1.23 2.65; C6 -1.22 -1.50 4.08; H7 -1.35 -2.58 4.26; H8 -2.02 -0.97 4.62; H9 -0.25 -1.20 4.50; C10 0.71 1.30 4.37; H11 -0.32 0.97 4.57; H12 1.40 0.68 4.99; H13 0.81 2.34 4.72; N14 1.04 1.19 2.96; C15 2.23 1.97 2.65; H16 3.08 1.69 3.30; H17 2.51 1.85 1.60; H18 2.02 3.05 2.83; C19 2.86 -1.28 2.57; H20 3.25 -0.39 2.06; H21 3.59 -2.09 2.45; H22 2.75 -1.06 3.65; N23 1.56 -1.67 2.00; C24 1.17 -2.98 2.58; H25 1.93 -3.74 2.31; H26 0.21 -3.30 2.17; H27 1.12 -2.91 3.68; C28 -1.26 2.99 2.48; H29 -1.11 2.88 3.57; H30 -0.32 3.30 2.01; H31 -2.01 3.78 2.31; N32 -1.74 1.71 1.91; C33 -2.97 1.32 2.63; H34 -3.45 0.48 2.13; H35 -2.73 1.06 3.67; H36 -3.69 2.16 2.63; Si(s) 0.51 1.08 -0.43; Si(s) 1.28 -1.54 0.18; Si(s) -2.45 -1.96 0.06; Si(s) -2.02 1.80 0.09"}, "run_times": ["a search for a fragment's poses with the learned potential PET-MAD (148 atoms): 2,124 s on 16 vCPUs (AMD EPYC).", "relaxations with a learned potential, and not DFT (148 atoms): 38 s on one shared H100.", "rev-vdW-DF2 relaxation of a slab, 5 runs (112 to 148 atoms): 64 to 658 s each on 16 vCPUs (AMD EPYC).", "rev-vdW-DF2 single point on a slab, with a search for lower electronic states, 3 runs (112 to 148 atoms): 41 to 309 s each on 16 vCPUs (AMD EPYC).", "r²SCAN+rVV10 single point on a slab, with a search for lower electronic states, 2 runs (112 to 148 atoms): 120 to 175 s each on 16 vCPUs (AMD EPYC).", "optB88-vdW single point on a slab, with a search for lower electronic states, 2 runs (112 to 148 atoms): 40 to 74 s each on 16 vCPUs (AMD EPYC).", "RPBE single point on a slab, with a search for lower electronic states, 2 runs (112 to 148 atoms): 36 to 60 s each on 16 vCPUs (AMD EPYC).", "rev-vdW-DF2 force constants of an adsorbate by finite differences in the DFT code, 6 runs (148 atoms): 1,143 to 1,505 s each on 16 vCPUs (AMD EPYC, Intel Xeon)."]}